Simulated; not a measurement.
{"formula": "Cu2MgSnSe4", "space_group": "I-4", "property": "electric field gradients and quadrupole couplings", "method": {"name": "r²SCAN", "program": "dft", "known_error": "In our tests on 74 crystals, 83 quadrupole couplings of various elements lay typically 10% from the measured ones, and within 25% four times in five, though small ones can be far off."}, "notes": ["The gradients are for atoms at rest. Vzz is the tensor's principal value of largest size. A coupling is the size of eQVzz/h, for the isotope's tabulated quadrupole moment Q (Stone, IAEA, INDC(NDS)-0833, 2021). A site's number counts its element's sites in the structure's order.", "Spin–orbit coupling is left out, which can move the gradients at and beside Sn. In our tests it moved some heavy elements' by next to nothing, and Bi's in Bi₂Se₃ by over half.", "The remaining notes are on the crystal's structure and ground state.", "The ground state's two gaps alone don't show whether spin–orbit coupling has inverted the bands.", "r²SCAN puts Cu's and Ag's filled d levels too high, so such a compound's gap is typically 0.6 to 1.1 eV too narrow, and can close."], "values": {"sites": {"Cu1": {"Vzz_1e21_V_per_m2": -1.34, "asymmetry": 0.0, "Vzz_axis": "along c", "isotope": "63Cu", "quadrupole_coupling_size_MHz": 7.13, "highest_NQR_line_MHz": 3.56}, "Cu2": {"Vzz_1e21_V_per_m2": 1.65, "asymmetry": 0.0, "Vzz_axis": "along c", "isotope": "63Cu", "quadrupole_coupling_size_MHz": 8.8, "highest_NQR_line_MHz": 4.4}, "Mg": {"Vzz_1e21_V_per_m2": -0.024, "asymmetry": 0.0, "isotope": "25Mg", "quadrupole_coupling_size_MHz": 0.114, "highest_NQR_line_MHz": 0.034}, "Sn": {"Vzz_1e21_V_per_m2": -0.104, "asymmetry": 0.0}, "Se": {"Vzz_1e21_V_per_m2": 27.5, "asymmetry": 0.17}}}, "structure": {"cell": {"a": 5.754, "c": 11.597}, "sites": [["Cu", "2a", 0, 0, 0], ["Cu", "2c", 0, 0.5, 0.25], ["Mg", "2b", 0, 0, 0.5], ["Sn", "2d", 0, 0.5, 0.75], ["Se", "8g", 0.2267, 0.25, 0.1239]], "relaxed_in": "r²SCAN", "starting_structure": "a calculated one from the Open Quantum Materials Database"}, "ground_state": {"method": "r²SCAN", "program": "dft", "energy_above_hull_meV_per_atom": 21, "magnetic_order": "none"}, "notes_on_the_results": {"notes": ["By Löwdin's projections, Cu1's d orbitals hold 9.82 electrons, and dxy + dx²−y² − (dxz + dyz)/2 − dz² is −0.01, with z along the axis of Vzz; Cu2's d orbitals hold 9.82 electrons, and dxy + dx²−y² − (dxz + dyz)/2 − dz² is +0.03, with z along the axis of Vzz. These counts move charge from anions to cations, so they compare only between sites with like neighbours, and to about 0.03 electron. A positive imbalance makes Vzz more positive, but uneven p orbitals, which aren't counted, often outweigh it."]}, "run_times": {"this_property": ["r²SCAN single point with electric field gradients (8 atoms, 200 k-points): 16 s on 4 vCPUs (AMD EPYC).", "r²SCAN single point (8 atoms, 200 k-points): 22 s on 4 vCPUs (AMD EPYC).", "Together these used 2.5 vCPU-minutes."]}}